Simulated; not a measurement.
{"formula": "Sr2Zn3", "space_group": "Cmce", "property": "plasma frequency and Fermi velocity", "method": {"name": "r²SCAN", "program": "The DFT code and BoltzTraP2 26.3.1", "known_error": "In our tests on 28 metals, its plasma frequencies missed the measured ones by 13% in the median and were mostly too high, most of all in the magnets Fe and FeSn, at 1.7 and 2.6 times the measured."}, "notes": ["BoltzTraP2 interpolated the bands from 2574 irreducible k-points. The sums over the Fermi surface are at 300 K, without spin–orbit coupling. The plasma frequency is Drude's, unscreened. All electrons are taken to have one mean free path λ, which isn't calculated. Correlations that make electrons heavier are left out."], "values": {"plasma_frequency_eV": 3.43, "rms_fermi_velocity_1e5_m_per_s": 4.59, "resistivity_times_mean_free_path_1e-16_ohm_m2": 21.0, "lowest_plasma_frequency_eV": 2.57, "highest_plasma_frequency_eV": 4.19, "resistivity_times_mean_free_path_along_best_axis_1e-16_ohm_m2": 16.3, "resistivity_times_mean_free_path_along_worst_axis_1e-16_ohm_m2": 31.5}, "structure": {"cell": {"a": 5.685, "b": 10.893, "c": 8.36}, "sites": [["Sr", "8f", 0, 0.1651, 0.403], ["Zn", "4a", 0, 0, 0], ["Zn", "8e", 0.25, 0.42, 0.25]], "relaxed_in": "r²SCAN", "starting_structure": "a calculated one from the Alexandria database"}, "ground_state": {"method": "r²SCAN", "program": "dft", "energy_above_hull_meV_per_atom": 28, "magnetic_order": "none"}, "notes_on_the_results": {"notes": ["The plasma frequency is 4.19 eV along a, 3.34 along c and 2.57 along b, with a root mean square of 3.43. On their own k-mesh, these sums have 0.55 states per eV and atom at the Fermi level.", "The resistivity times λ is 16.3 × 10⁻¹⁶ Ω m² along a, 20.1 along c and 31.5 along b, with a harmonic mean of 21.0.", "The remaining notes are on the crystal's structure and ground state.", "Another structure of this formula, one from Alexandria in space group Cmcm, lies 26 meV per atom below the crystal."]}, "run_times": {"this_property": ["r²SCAN single point with band energies, 9 runs (10 atoms, 192 k-points): from 8 s (bands at 63 k-points) to 2.5 min (bands at 2,574 k-points) on 16 vCPUs (Intel Xeon), summing to 6.2 min.", "BoltzTraP2, band interpolation and Boltzmann transport, 5 runs (10 atoms): from 3 s (6 bands, 63 irreducible k-points) to 46 s (7 bands, 2,574 irreducible k-points) on 4 vCPUs (AMD EPYC), summing to 66 s.", "Together these used 1.7 vCPU-hours."]}}